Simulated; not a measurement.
{"formula": "ZnMn3Nb2O9", "space_group": "P3c1", "property": "electric field gradients and quadrupole couplings", "method": {"name": "r²SCAN+U (U = 1.7 eV on Mn)", "program": "dft", "known_error": "In our tests on 74 crystals, none a known magnet or with a U, 83 quadrupole couplings lay typically 10% from the measured ones, but small ones can be far off, and in four salts with nearly degenerate d orbitals Fe's Mössbauer splittings were mostly 1.6 to 3 times too large."}, "notes": ["The gradients are for atoms at rest. Vzz is the tensor's principal value of largest size. A coupling is the size of eQVzz/h, for the isotope's tabulated quadrupole moment Q (Stone, IAEA, INDC(NDS)-0833, 2021). A site's number counts its element's sites in the structure's order.", "The gradients are those of the magnetic state, whose order, uneven filling of the orbitals or slight distortion can give a site a gradient or an asymmetry that the structure's symmetry forbids. Where it makes a site's atoms differ, the largest is given. An NQR line leaves out the hyperfine field of that order, which would split it.", "The remaining notes are on the crystal's structure and ground state.", "In our tests on oxides of divalent Mn or Ni, the gap in r²SCAN with a U was mostly too narrow, by up to 1.8 eV.", "r²SCAN+U can choose the wrong magnetic order, or give one to a crystal that really has none."], "structure": {"cell": {"a": 5.281, "c": 14.339}, "sites": [["Zn", "2a", 0, 0, 0], ["Mn", "2a", 0, 0, 0.2178], ["Mn", "2b", "1/3", "2/3", 0.1849], ["Mn", "2b", "1/3", "2/3", 0.4019], ["Nb", "2c", "2/3", "1/3", 0.0611], ["Nb", "2c", "2/3", "1/3", 0.3452], ["O", "6d", 0.0035, 0.3605, 0.289], ["O", "6d", 0.329, 0.0225, 0.6167], ["O", "6d", 0.3786, 0.0575, 0.9533]], "relaxed_in": "r²SCAN+U (U = 1.7 eV on Mn)", "starting_structure": "a calculated one from the Materials Project"}, "values": {"sites": {"Zn": {"Vzz_1e21_V_per_m2": 6.18, "asymmetry": 0.0, "isotope": "67Zn", "quadrupole_coupling_size_MHz": 18.2, "highest_NQR_line_MHz": 5.47}, "Mn1": {"Vzz_1e21_V_per_m2": 0.27, "asymmetry": 0.0, "isotope": "55Mn", "quadrupole_coupling_size_MHz": 2.16, "highest_NQR_line_MHz": 0.648}, "Mn2": {"Vzz_1e21_V_per_m2": 0.84, "asymmetry": 0.0, "isotope": "55Mn", "quadrupole_coupling_size_MHz": 6.68, "highest_NQR_line_MHz": 2.01}, "Mn3": {"Vzz_1e21_V_per_m2": 3.94, "asymmetry": 0.0, "isotope": "55Mn", "quadrupole_coupling_size_MHz": 31.4, "highest_NQR_line_MHz": 9.43}, "Nb1": {"Vzz_1e21_V_per_m2": 6.34, "asymmetry": 0.0, "Vzz_axis": "along c", "isotope": "93Nb", "quadrupole_coupling_size_MHz": 49.0, "highest_NQR_line_MHz": 8.17}, "Nb2": {"Vzz_1e21_V_per_m2": 5.95, "asymmetry": 0.0, "Vzz_axis": "along c", "isotope": "93Nb", "quadrupole_coupling_size_MHz": 46.0, "highest_NQR_line_MHz": 7.67}, "O1": {"Vzz_1e21_V_per_m2": -2.57, "asymmetry": 0.63, "isotope": "17O", "quadrupole_coupling_size_MHz": 1.59, "highest_NQR_line_MHz": 0.447}, "O2": {"Vzz_1e21_V_per_m2": -2.44, "asymmetry": 0.53, "isotope": "17O", "quadrupole_coupling_size_MHz": 1.51, "highest_NQR_line_MHz": 0.432}, "O3": {"Vzz_1e21_V_per_m2": -3.33, "asymmetry": 0.68, "isotope": "17O", "quadrupole_coupling_size_MHz": 2.06, "highest_NQR_line_MHz": 0.575}}}, "ground_state": {"method": "r²SCAN+U", "program": "dft", "energy_above_hull_meV_per_atom": 11, "magnetic_order": "ferrimagnetic"}, "notes_on_the_results": {"notes": ["By Löwdin's projections, Nb1's d orbitals hold 3.07 electrons, and dxy + dx²−y² − (dxz + dyz)/2 − dz² is +0.05, with z along the axis of Vzz; Nb2's d orbitals hold 3.08 electrons, and dxy + dx²−y² − (dxz + dyz)/2 − dz² is +0.06, with z along the axis of Vzz. These counts move charge from anions to cations, so they compare only between sites with like neighbours, and to about 0.03 electron. A positive imbalance makes Vzz more positive, but uneven p orbitals, which aren't counted, often outweigh it."]}, "run_times": {"this_property": ["r²SCAN+U single point with electric field gradients (30 atoms, 144 k-points, spin-polarised): 48 s on 16 vCPUs (AMD EPYC).", "r²SCAN+U single point (30 atoms, 144 k-points, spin-polarised): 49 s on 16 vCPUs (AMD EPYC).", "Together these used 26 vCPU-minutes."]}}